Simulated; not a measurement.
{"material": "PtSn on CdS(10-10)", "family": "metallic compounds on III–V and II–VI semiconductors", "design": {"semiconductor": "CdS", "face": "(10-10)", "contact": "PtSn"}, "name": "PtSn on CdS(10-10)", "semiconductor": "CdS", "semiconductor_face": "(10-10)", "contact": "PtSn", "contact_structure": "relaxed from COD 1539840", "contact_space_group": "P6_3/mmc", "spin": "none, so any magnetic order is left out", "terminating_element": null, "segregated_element": null, "method": "Periodic cells of alternating semiconductor and contact, each with two interfaces and its own orientation of the contact, which takes the strain. The learned potential PET-MAD chose each cell's endings and arrangement. Our DFT code then relaxed all but the semiconductor's middle in r²SCAN (PAW, 480 eV). A barrier joins r²SCAN's Fermi level to the bulk's HSE06 band edges through the electrostatic potential in that middle, with spin–orbit coupling in the valence edge. It and the interface energy are means of the cell's two interfaces. The interface energy is against the bulk semiconductor and the strained contact, whose strain energy is the learned potential's, at the chemical potentials given, which are in the middle of any range that is left free, and against the pure element for any added atoms. That with no reservoir has each cell at the potentials that favour it least, of those that the two crystals allow. A relaxation has settled once its forces are under 0.12 eV/Å and the next step promises under 0.03 eV, or once they are under 0.35 eV/Å and two steps have gained under 0.03 eV.", "check_against_measurements": {"summary": "This method failed its comparison with measurements on such contacts. Against 47 published barriers of cleanly laid contacts on III–V crystals, nearly all pure metals and two on an antimony-covered face, it was 0.30 eV off (root mean square), and 0.19 eV too low on average. The difference between two contacts on one crystal was 0.22 eV off, which is worse than the 0.17 eV of predicting none, though the difference between two semiconductors under one metal did beat that. These compounds, the ordered alloys and interface energies are unchecked. So these values are this method's, and aren't known to be a real contact's.", "properties": {}}, "notes": ["with one cell, the barrier is that of the arrangement found, and another search could give a different one", "every interface is clean and at 0 K; the search lets the outer 3 to 4 Å of each crystal mix, which for a reactive metal can take up most or all of the contact, as that may be only 11 Å thick", "the search is short and can miss the lowest arrangement, and the barriers have no image lowering or band bending", "the k-mesh is shifted to leave out the zone's centre, so states at a band's very edge aren't sampled; a negative barrier means that the Fermi level lies in the band, and its size is rough", "VASP supplied the band edges' small steps from the k-mesh to the true extrema, and the spin–orbit shift", "the comparison with measurements above has no II–VI crystal; in a separate one, electron barriers on ZnS, ZnTe and CdTe were nearly 0.4 eV too low"], "caution": "Some of these results are doubtful; see the notes after them.", "electron_barrier_eV": 0.11, "hole_barrier_eV": 2.05, "hse06_band_gap_eV": 2.16, "interface_energy_J_per_m2": 0.82, "interface_energy_with_no_reservoir_J_per_m2": 1.33, "values_are": "means over the cells", "cells_without_a_result": 0, "barrier_standard_error_eV": 0.14, "barrier_standard_error_is": "from the 0.14 eV by which such a contact's cells usually scatter", "chemical_potentials_against_the_elements_eV": {"Cd": -0.81, "S": -0.81, "Pt": -0.67, "Sn": -0.67}, "cells": [{"contact_face": "(0001)", "contact_strains_percent": [0.8, -5.4], "area_angstrom2": 56.5, "formula": "Cd26Pt21S28Sn24", "electron_barrier_eV": 0.11, "hole_barrier_eV": 2.05, "interface_energy_J_per_m2": 0.82, "rough_electron_barriers_at_the_semiconductors_upper_and_lower_faces_from_the_field_in_its_middle_eV": [0.02, 0.19], "k_mesh": [4, 4, 1], "largest_force_eV_per_angstrom": 0.103, "relaxation_settled": true, "thickest_mixed_layer_angstrom": 0.0, "contact_atoms": 45, "contact_atoms_over_3.6_angstrom_from_the_semiconductors": 34, "structure_from_the_learned_potential": {"lattice_angstrom": [[4.17, 6.778, 0.0], [-4.17, 6.778, 0.0], [-2.076, 2.667, 40.409]], "species": ["Sn", "Sn", "Sn", "Sn", "Pt", "Pt", "Pt", "Pt", "Sn", "Sn", "Sn", "Sn", "Pt", "Cd", "S", "S", "S", "S", "Cd", "Cd", "Cd", "Cd", "S", "S", "Cd", "S", "Cd", "S", "Cd", "S", "Cd", "S", "Cd", "S", "Cd", "S", "Cd", "S", "Cd", "S", "Cd", "S", "Cd", "S", "Cd", "S", "Cd", "S", "Cd", "S", "Cd", "S", "Cd", "S", "Cd", "S", "S", "S", "Cd", "Cd", "Cd", "Cd", "S", "S", "S", "S", "Cd", "Sn", "Sn", "Sn", "Sn", "Pt", "Pt", "Pt", "Pt", "Sn", "Sn", "Sn", "Sn", "Pt", "Pt", "Pt", "Pt", "Sn", "Sn", "Sn", "Sn", "Pt", "Pt", "Pt", "Pt", "Sn", "Sn", "Sn", "Sn", "Pt", "Pt", "Pt", "Pt"], "cartesian_positions_angstrom": [[-2.149, 8.259, -16.142], [2.144, 8.257, -16.142], [-0.002, 4.878, -16.128], [-0.001, 11.682, -16.091], [-0.006, 7.28, -14.792], [2.109, 3.754, -14.722], [-2.112, 3.751, -14.721], [-0.006, 0.432, -14.434], [1.96, 6.046, -13.467], [-1.969, 6.044, -13.468], [0.0, 2.893, -13.388], [-0.0, 9.589, -13.256], [-0.004, 7.079, -11.978], [-0.003, 0.166, -11.477], [-0.004, 4.097, -11.196], [-0.005, 11.024, -11.126], [1.892, 7.523, -10.374], [-1.898, 7.523, -10.374], [-2.08, 10.032, -10.022], [2.07, 10.032, -10.023], [-2.04, 6.752, -7.893], [2.035, 6.752, -7.893], [2.067, 4.207, -7.715], [-2.071, 4.208, -7.716], [-0.002, 3.299, -6.56], [-0.002, 0.76, -6.709], [-0.002, 10.145, -6.58], [-0.002, 7.598, -6.641], [0.0, 0.003, -4.214], [0.0, 11.004, -4.214], [0.0, 6.781, -4.214], [0.0, 4.226, -4.214], [2.085, 3.392, -3.01], [-2.085, 7.615, -3.01], [-2.085, 3.392, -3.01], [2.085, 7.615, -3.01], [-2.085, 6.781, -0.602], [-2.085, 4.226, -0.602], [2.085, 6.781, -0.602], [2.085, 4.226, -0.602], [0.0, 10.169, 0.602], [0.0, 7.615, 0.602], [0.0, 3.392, 0.602], [0.0, 0.837, 0.602], [0.0, 6.781, 3.01], [0.0, 4.226, 3.01], [0.0, 0.003, 3.01], [0.0, 11.004, 3.01], [-2.085, 3.392, 4.214], [2.085, 7.615, 4.214], [2.085, 3.392, 4.214], [-2.085, 7.615, 4.214], [2.086, 6.729, 6.565], [2.087, 4.183, 6.678], [-2.084, 6.687, 6.542], [-2.083, 4.146, 6.717], [0.01, 0.803, 7.682], [-0.01, 7.58, 7.683], [-0.03, 10.108, 7.905], [0.035, 3.331, 7.906], [-4.01, 6.599, 9.995], [-0.156, 6.601, 9.996], [-0.112, 10.936, 10.421], [0.117, 4.158, 10.424], [2.087, 7.544, 10.844], [-2.085, 7.919, 10.874], [2.087, 10.061, 11.25], [0.147, 4.2, 13.192], [-0.131, 10.977, 13.195], [-2.08, 7.53, 13.268], [2.091, 7.467, 13.314], [2.095, 9.915, 14.319], [-0.0, 6.461, 14.534], [0.012, 13.239, 14.534], [-2.076, 9.845, 14.551], [0.037, 8.814, 15.926], [-0.023, 2.037, 15.926], [-2.08, 5.398, 15.952], [2.091, 5.404, 16.009], [0.008, 13.274, 17.344], [2.09, 9.867, 17.285], [-2.082, 9.85, 17.348], [-0.002, 6.496, 17.344], [-2.08, 7.544, 18.742], [0.001, 4.156, 18.716], [0.01, 10.934, 18.715], [2.091, 7.553, 18.728], [0.006, 13.253, 20.113], [2.091, 9.872, 20.099], [-2.08, 9.878, 20.115], [0.006, 6.476, 20.113], [-2.078, 5.401, 21.51], [0.004, 2.033, 21.499], [0.01, 8.812, 21.499], [2.092, 5.423, 21.513], [0.009, 13.27, 22.878], [2.091, 9.845, 22.927], [-2.079, 9.876, 22.892], [0.003, 6.493, 22.877]]}, "structure_relaxed_in_r2scan": {"lattice_angstrom": [[4.17, 6.778, 0.0], [-4.17, 6.778, 0.0], [-2.074, 2.682, 40.368]], "species": ["Sn", "Sn", "Sn", "Sn", "Pt", "Pt", "Pt", "Pt", "Sn", "Sn", "Sn", "Sn", "Pt", "Cd", "S", "S", "S", "S", "Cd", "Cd", "Cd", "Cd", "S", "S", "Cd", "S", "Cd", "S", "Cd", "S", "Cd", "S", "Cd", "S", "Cd", "S", "Cd", "S", "Cd", "S", "Cd", "S", "Cd", "S", "Cd", "S", "Cd", "S", "Cd", "S", "Cd", "S", "Cd", "S", "Cd", "S", "S", "S", "Cd", "Cd", "Cd", "Cd", "S", "S", "S", "S", "Cd", "Sn", "Sn", "Sn", "Sn", "Pt", "Pt", "Pt", "Pt", "Sn", "Sn", "Sn", "Sn", "Pt", "Pt", "Pt", "Pt", "Sn", "Sn", "Sn", "Sn", "Pt", "Pt", "Pt", "Pt", "Sn", "Sn", "Sn", "Sn", "Pt", "Pt", "Pt", "Pt"], "cartesian_positions_angstrom": [[-2.137, 8.25, -16.131], [2.132, 8.25, -16.131], [-0.003, 4.853, -16.12], [-0.003, 11.648, -16.099], [-0.003, 7.279, -14.779], [2.115, 3.758, -14.685], [-2.12, 3.759, -14.685], [-0.003, 0.481, -14.41], [1.961, 6.081, -13.514], [-1.967, 6.082, -13.514], [-0.003, 2.954, -13.38], [-0.003, 9.58, -13.271], [-0.004, 7.056, -11.949], [-0.003, 0.139, -11.513], [-0.003, 4.208, -11.18], [-0.003, 11.005, -11.11], [1.925, 7.532, -10.359], [-1.931, 7.532, -10.358], [-2.099, 10.047, -10.042], [2.093, 10.047, -10.042], [-2.044, 6.749, -7.922], [2.04, 6.749, -7.922], [2.067, 4.205, -7.702], [-2.07, 4.205, -7.702], [-0.002, 3.291, -6.57], [-0.002, 0.756, -6.691], [-0.002, 10.13, -6.592], [-0.002, 7.589, -6.632], [0.0, 0.003, -4.214], [0.0, 11.004, -4.214], [0.0, 6.781, -4.214], [0.0, 4.226, -4.214], [2.085, 3.392, -3.01], [-2.085, 7.615, -3.01], [-2.085, 3.392, -3.01], [2.085, 7.615, -3.01], [-2.085, 6.781, -0.602], [-2.085, 4.226, -0.602], [2.085, 6.781, -0.602], [2.085, 4.226, -0.602], [0.0, 10.169, 0.602], [0.0, 7.615, 0.602], [0.0, 3.392, 0.602], [0.0, 0.837, 0.602], [0.0, 6.781, 3.01], [0.0, 4.226, 3.01], [0.0, 0.003, 3.01], [0.0, 11.004, 3.01], [-2.085, 3.392, 4.214], [2.085, 7.615, 4.214], [2.085, 3.392, 4.214], [-2.085, 7.615, 4.214], [2.088, 6.721, 6.584], [2.088, 4.18, 6.674], [-2.083, 6.679, 6.559], [-2.082, 4.14, 6.715], [0.014, 0.802, 7.674], [-0.009, 7.579, 7.674], [-0.033, 10.105, 7.949], [0.038, 3.328, 7.949], [-4.018, 6.609, 10.019], [-0.143, 6.609, 10.02], [-0.114, 10.947, 10.444], [0.124, 4.17, 10.444], [2.09, 7.56, 10.833], [-2.08, 7.922, 10.857], [2.09, 10.068, 11.3], [0.144, 4.206, 13.227], [-0.13, 10.983, 13.227], [-2.078, 7.538, 13.275], [2.092, 7.471, 13.333], [2.092, 9.93, 14.28], [-0.006, 6.479, 14.511], [0.02, 13.256, 14.511], [-2.078, 9.846, 14.514], [0.02, 8.817, 15.94], [-0.005, 2.039, 15.94], [-2.078, 5.417, 15.945], [2.092, 5.42, 15.99], [0.01, 13.269, 17.327], [2.093, 9.875, 17.232], [-2.078, 9.878, 17.324], [0.006, 6.492, 17.327], [-2.078, 7.557, 18.677], [-0.004, 4.154, 18.672], [0.019, 10.931, 18.672], [2.093, 7.572, 18.673], [0.011, 13.258, 20.095], [2.093, 9.868, 20.08], [-2.077, 9.864, 20.101], [0.004, 6.481, 20.095], [-2.077, 5.38, 21.508], [-0.004, 2.029, 21.508], [0.021, 8.807, 21.509], [2.093, 5.403, 21.499], [0.014, 13.254, 22.86], [2.093, 9.849, 22.945], [-2.077, 9.862, 22.875], [0.002, 6.476, 22.86]]}}], "notes_on_the_results": {"notes": ["at electron barriers under 0.18 eV the Fermi level is inside r²SCAN's own conduction band, whose electrons may hold the barrier up", "the search could add or remove atoms at the chemical potentials given, as if from a reservoir, and the interface energy includes what that gained; had the two crystals been their only source, with pure elements left over, the same cells would give 1.33 J/m², or less if those elements reacted in turn", "the calculated gap is 0.2 to 0.4 eV narrower than the measured one"]}, "run_times": ["structure search with the learned potential PET-MAD (99 atoms): 738 s on 16 vCPUs (AMD EPYC).", "r²SCAN relaxation in our DFT code (99 atoms): 99 s on 16 vCPUs (Intel Xeon).", "r²SCAN single point in our DFT code (99 atoms): 652 s on 16 vCPUs (Intel Xeon)."]}